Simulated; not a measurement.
{"step": "CHNH2* → CNH2* + H*", "face": "HfSi(210)", "about": "Part of a network of reactions for the thermal atomic layer deposition of HfSi on itself. The slab was cut from the crystal at rev-vdW-DF2's lattice (a = 6.878, b = 3.778, c = 5.234 Å), and is 6.0 Å thick, with its lowest 42% of atoms held and Si outermost. In rev-vdW-DF2 it had the lowest surface energy of 39 endings of 9 low-index faces that aren't polar, each in its smallest cell, at chemical potentials midway between those of the film's equilibria with its two neighbouring solids. In rev-vdW-DF2's tests of this slab with Cl, CO and an adatom, a finer k-mesh than the energies' moved an energy of adsorption by up to 0.004 eV (0.2%), a wider cell (where the site was the same) by 0.009 eV (0.5%), and more held layers by 0.07 eV (4.1%), where the percentages are of those energies' mean size.", "method": "Plane-wave PAW DFT in our DFT code. rev-vdW-DF2 made the structures and vibrations, from starts that learned potentials proposed, and r²SCAN+rVV10, optB88-vdW and RPBE are single points on those structures. optB88-vdW is close kin to rev-vdW-DF2, so their agreement shows little, and RPBE has no dispersion, so it binds large fragments too weakly. A star marks what is adsorbed. Each fragment is alone in its cell on a clean face, where a film that grows is crowded and rough. Energies are electronic, with no zero-point energy unless they say so. The slab is Hf24Si24, with its lowest 20 atoms held, in a cell of 1.07 nm² by 22.5 Å, with a dipole correction. Its k-mesh is 2×2 shifted for structures and 3×3 for energies, which are extrapolated from a Gaussian smearing of 0.2 eV. Each energy had a search for lower electronic states. rev-vdW-DF2's also tested for a magnet, and the other methods have spin only where it found one. Wavenumbers are with the slab held still, so by the reduced mass the stretch of a bond to one of its atoms is too low, by up to about half where that atom is much the lighter. Reactants and products are each at their lowest found, and apart, from runs that aren't among those timed here. Atoms count as bonded within 1.22 times the sum of their covalent radii plus 0.1 Å, and hollows of different stacking aren't told apart.", "search": "The learned potential PET-MAD began 18 scans and 40 guesses with the bonds half made, and refined the lowest, which it also tried at 24 other places. Another learned potential climbed from 32 copies of the lowest tops. DFT tried 4 of the lowest paths, and a lower one may exist. Moves between sites and conformers are taken to be faster than the step. One calculator jumped between all these structures, which is the likely cause of any warning on its trajectory's energy.", "known_errors": ["Against 15 barriers of small molecules on Ru, Rh, Ir and NiAl, derived from measurements (three are those of functionals that match molecular beams, one of them RPBE), the mean absolute error was 0.41 eV (46% of the mean size) in rev-vdW-DF2, 0.50 (55%) in r²SCAN+rVV10, 0.35 (39%) in optB88-vdW and 0.16 (18%) in RPBE. On average rev-vdW-DF2 put the 7 from the gas 0.56 eV (77%) too low, the 5 splittings on the surface 0.29 eV (31%) too low and the 3 recombinations 0.28 eV (22%) too high. In rev-vdW-DF2, 29 differences between them of over 0.2 eV (0.87 on average) were 58% off, and 86% had the right sign. So rev-vdW-DF2 missed our pass mark (0.2 eV and 25%, with differences under 50% off and 85% right in sign). RPBE met it. Trends between faces are barely tested. No measured case had a halogen, a precursor or a large ligand, or was on Mo or a silicide.", "A random 162 steps were searched again on PET-MAD alone, about three times as hard and from another seed. In rev-vdW-DF2 its top was over 0.1 eV lower (about 14% of a typical barrier) in 24, and that much higher in 11. Only 10 of the lower ones were converged saddles that lead to the products, and those were at most 0.5 eV lower.", "As a test of the program alone, VASP made r²SCAN+rVV10 single points on the same structures for 1099 steps of smaller fragments without spin. Its barriers differed from our DFT code's by a mean 0.004 eV (0.6% of their mean size), and by at most 0.03."], "outcome": "The top is a saddle that was converged on DFT's forces, with a negative curvature along its mode. DFT relaxations from its two sides gave the structures before and after it. Those could stop at 0.05 eV/Å, so either may be a shelf and no true minimum.", "top_above_the_reactants_eV": {"rev-vdW-DF2": 1.09, "r²SCAN+rVV10": 1.2, "optB88-vdW": 1.13, "RPBE": 1.16, "range": "0.11 eV, 10% of their mean size (0.11 eV without RPBE)"}, "reaction_energy_eV": {"rev-vdW-DF2": 0.43, "r²SCAN+rVV10": 0.48, "optB88-vdW": 0.44, "RPBE": 0.51, "range": "0.08 eV, 17% of their mean size (0.05 eV without RPBE)", "signs": "agree"}, "rates": {"about": "By transition-state theory, at kT/h over the highest in free energy of the top and the two sides, with no tunnelling, diffusion or count of equivalent paths. Where two fragments meet, a constant is per site, and is to be multiplied by both coverages. The adsorbate's atoms vibrate harmonically on a rigid slab, with imaginary modes and those under 50 cm⁻¹ raised to that, which understates the entropy of what is loosely bound.", "°C": [200, 300, 400], "forward": {"rev-vdW-DF2_zero_point_change_to_the_top_eV": -0.15, "rev-vdW-DF2_prefactor_over_the_top_at_300_°C_per_s": "8.6e+12", "log10_rate_constant_per_s": {"rev-vdW-DF2": [2.8, 4.7, 5.9], "r²SCAN+rVV10": [1.6, 3.7, 5.1], "optB88-vdW": [2.4, 4.3, 5.6], "RPBE": [2.1, 4.0, 5.4], "range": [1.2, 1.0, 0.8], "range_without_RPBE": [1.2, 1.0, 0.8]}}, "backward": {"rev-vdW-DF2_zero_point_change_to_the_top_eV": -0.04, "rev-vdW-DF2_prefactor_over_the_top_at_300_°C_per_s": "9.3e+12", "log10_rate_constant_per_s": {"rev-vdW-DF2": [6.4, 7.6, 8.4], "r²SCAN+rVV10": [5.6, 7.0, 7.9], "optB88-vdW": [6.0, 7.3, 8.2], "RPBE": [6.4, 7.6, 8.4], "range": [0.8, 0.6, 0.5], "range_without_RPBE": [0.8, 0.6, 0.5]}}}, "in_rev-vdW-DF2": {"apart": {"CHNH2*": "C to 2 Hf and 1 Si; N to 1 Hf", "CNH2*": "C to 2 Hf and 1 Si; N to 1 Hf", "H*": "H to 2 Hf"}, "along_the_path": {"before": {"eV_against_the_top_on_the_structures_mesh": -1.09, "parting_C1–H2_Å": 1.11, "bonded": "C to 2 Hf and 1 Si; N to 1 Hf"}, "top": {"eV_against_the_top_on_the_structures_mesh": 0.0, "parting_C1–H2_Å": 1.72, "bonded": "C to 2 Hf and 1 Si; H to 1 Hf; N to 1 Hf"}, "after": {"eV_against_the_top_on_the_structures_mesh": -0.76, "parting_C1–H2_Å": 2.78, "bonded": "C to 2 Hf and 1 Si; H to 2 Hf; N to 1 Hf"}}, "at_the_top": {"bonds_to_the_slab_Å": {"C1–Si(s)": [1.93], "C1–Hf(s)": [2.17, 2.33], "H2–Hf(s)": [1.91], "N3–Hf(s)": [2.33]}, "own_bonds_Å": {"C1–N3": 1.43, "N3–H4": 1.03, "N3–H5": 1.02}, "bader_charge_e": -1.43, "bader_charges_e": {"C1": -0.86, "H2": -0.24, "N3": -1.11, "H4": 0.39, "H5": 0.39}, "work_function_eV": {"clean": 4.4, "with_it": 3.85}, "d_band_centre_of_the_bonded_atoms_when_clean_eV": 1.42, "largest_move_of_a_slab_atom_Å": 0.19, "wavenumbers_cm-1": "970i 208 265 370 406 451 564 593 819 1113 1131 1553 1557 3317 3412", "structure_Å": "C1 0.00 0.00 0.82; H2 -0.99 1.40 0.96; N3 -0.68 -0.86 1.73; H4 -1.55 -0.48 2.11; H5 -0.12 -1.29 2.47; Hf(s) -0.25 1.43 -0.79; Hf(s) -0.89 -1.78 -0.40; Si(s) 1.64 -0.69 0.06"}}, "run_times": ["a search for a fragment's poses with the learned potential PET-MAD (53 atoms): 61 s on 16 vCPUs (Intel Xeon).", "a search for a step's saddles with the learned potential PET-MAD (53 atoms): 311 s on 16 vCPUs (Intel Xeon).", "rev-vdW-DF2 search for a saddle and its ends in our DFT code, with the learned potential PET-MAD choosing the steps, 2 runs (53 atoms): 425 to 696 s each on 16 vCPUs (AMD EPYC, Intel Xeon).", "rev-vdW-DF2 relaxation of a slab in our DFT code (48 atoms): 69 s on 16 vCPUs (Intel Xeon).", "rev-vdW-DF2 single point on a slab in our DFT code, with a search for lower electronic states, 3 runs (48 to 53 atoms): 25 to 248 s each on 16 vCPUs (AMD EPYC, Intel Xeon).", "r²SCAN+rVV10 single point on a slab in our DFT code, with a search for lower electronic states, 2 runs (48 to 53 atoms): 77 to 90 s each on 16 vCPUs (AMD EPYC).", "optB88-vdW single point on a slab in our DFT code, with a search for lower electronic states, 2 runs (48 to 53 atoms): 39 to 50 s each on 16 vCPUs (AMD EPYC).", "RPBE single point on a slab in our DFT code, with a search for lower electronic states, 2 runs (48 to 53 atoms): 24 to 69 s each on 16 vCPUs (AMD EPYC, Intel Xeon).", "searches for saddles and their ends with a learned potential, and not DFT (53 atoms): 17 s on one shared H100.", "rev-vdW-DF2 force constants of an adsorbate by finite differences in our DFT code (53 atoms): 312 s on 16 vCPUs (AMD EPYC)."]}